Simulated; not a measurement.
{"material": "amorphous Be₂Ga₂O₅ on 4H-SiC", "family": "amorphous insulators on GaN and silicon carbide", "design": {"channel": "4H-SiC", "host": "Be", "guest": "Ga", "share": 0.5, "nitrogen": 0}, "what": "one periodic stack of amorphous Be₂Ga₂O₅ and 4H-SiC(0001), with two interfaces", "formula": "Be28Ga28C120H24O82Si120", "method": "Quenched from the melt with the learned potential PET-MAD, and partly relaxed in r²SCAN with the channel's inner planes held. The barriers use this stack's line-up, HSE06 edges for the channel, and dielectric-dependent PBE0 edges for the vibrating glass. The channel is two mirrored halves, whose backs are capped with hydrogen and face each other across a gap.", "check_against_measurements": {"summary": "Barriers for holes were compared with 18 photoemission values from three groups, mostly of simple oxides on GaN. A change of insulator within one group's values was 0.63 eV off, against 1.03 eV for predicting no change, but among the metal oxides alone it was hardly better than predicting no change. Barriers for electrons failed the same check (1.6 eV off, no better than no change), and oxynitrides, the interface's own dipole and the other properties are unchecked.", "properties": {"barrier for holes": {"bar": "missed, with an error in a change of 0.63 eV, where 0.5 was allowed and predicting no change gives 1.03", "least_change_taken_as_resolved": "0.65 eV"}}, "failed": {"barrier for electrons": "an error in a change of 1.63 eV, against a bar of 0.50 and 1.60 for predicting no change"}}, "known_limit": "Against 12 measured cases on GaN and SiC, ten of this method's conduction edges were within about 0.8 eV, as often high as low. MgO's was about 3 eV too low, and that of an oxide of Al and Ti 1.5 eV too high. So a change in the barrier for electrons between insulators was no better than predicting none.", "caveats": ["By our own rule, a cell is partly crystallised if its cations' strongest Bragg peak is over half a perfect crystal's. Glassy ones have 0.15 to 0.4 of it, and some lie between.", "The hybrid's gaps of these glasses can miss those of real films by about 2 eV either way. Silica's is 9.9 eV against a measured 8.9 (Afanas'ev and Stesmans, 2000), and MgO's barriers on GaN are 2.3 eV for holes and 0.1 for electrons, against a measured 1.2 and 2.8 (Supardan and colleagues, 2019)."], "quench_ps": 14.7, "partly_crystallised": false, "strongest_bragg_peak_of_the_cations": 0.126, "barriers_ev": {"electrons": 0.057, "holes": 2.765}, "r2scan_gap_at_one_k_point_ev": 2.662, "largest_force_left_ev_angstrom": 0.041, "structure_from_learned_potential": {"lattice_angstrom": [[9.228, 5.328, 0.0], [-9.228, 5.328, 0.0], [0.0, 0.0, 44.68]], "sites_fractional": [["Si", 0.9939, 0.4996, 0.6129], ["Si", 0.1698, 0.8303, 0.6147], ["Si", 0.0066, 0.0064, 0.6134], ["Si", 0.1704, 0.3404, 0.6134], ["Si", 0.3328, 0.6654, 0.6144], ["Si", 0.3337, 0.1702, 0.6124], ["Si", 0.5037, 0.5028, 0.613], ["Si", 0.6746, 0.8413, 0.6136], ["Si", 0.501, 0.0064, 0.6131], ["Si", 0.6645, 0.3338, 0.6123], ["Si", 0.8348, 0.6725, 0.6126], ["Si", 0.8363, 0.1705, 0.6126], ["C", 0.1656, 0.6636, 0.5994], ["C", 0.3328, 0.0015, 0.5993], ["C", 0.1688, 0.1722, 0.5994], ["C", 0.3366, 0.5036, 0.5993], ["C", 0.502, 0.8366, 0.6014], ["C", 0.4998, 0.3348, 0.5983], ["C", 0.669, 0.6727, 0.5992], ["C", 0.8389, 0.0056, 0.599], ["C", 0.6696, 0.169, 0.5985], ["C", 0.8307, 0.5034, 0.599], ["C", 0.0045, 0.8375, 0.6], ["C", 0.0012, 0.3366, 0.5995], ["Si", 0.1663, 0.6658, 0.5573], ["Si", 0.333, 0.0, 0.5571], ["Si", 0.1669, 0.1675, 0.557], ["Si", 0.3336, 0.5006, 0.5571], ["Si", 0.5002, 0.8337, 0.5578], ["Si", 0.4998, 0.3334, 0.5566], ["Si", 0.667, 0.6679, 0.557], ["Si", 0.8343, 0.0009, 0.5569], ["Si", 0.667, 0.1669, 0.5567], ["Si", 0.8328, 0.5007, 0.5568], ["Si", 0.0011, 0.8341, 0.5574], ["Si", 0.0003, 0.334, 0.557], ["C", 0.1667, 0.5, 0.543], ["C", 0.3333, 0.8333, 0.543], ["C", 0.1667, 1.0, 0.543], ["C", 0.3333, 0.3333, 0.543], ["C", 0.5, 0.6667, 0.543], ["C", 0.5, 0.1667, 0.543], ["C", 0.6667, 0.5, 0.543], ["C", 0.8333, 0.8333, 0.543], ["C", 0.6667, 1.0, 0.543], ["C", 0.8333, 0.3333, 0.543], ["C", 0.0, 0.6667, 0.543], ["C", 0.0, 0.1667, 0.543], ["Si", 0.1667, 0.5, 0.5006], ["Si", 0.3333, 0.8333, 0.5006], ["Si", 0.1667, 1.0, 0.5006], ["Si", 0.3333, 0.3333, 0.5006], ["Si", 0.5, 0.6667, 0.5006], ["Si", 0.5, 0.1667, 0.5006], ["Si", 0.6667, 0.5, 0.5006], ["Si", 0.8333, 0.8333, 0.5006], ["Si", 0.6667, 1.0, 0.5006], ["Si", 0.8333, 0.3333, 0.5006], ["Si", 0.0, 0.6667, 0.5006], ["Si", 0.0, 0.1667, 0.5006], ["C", 0.1667, 0.6667, 0.4865], ["C", 0.3333, 0.0, 0.4865], ["C", 0.1667, 0.1667, 0.4865], ["C", 0.3333, 0.5, 0.4865], ["C", 0.5, 0.8333, 0.4865], ["C", 0.5, 0.3333, 0.4865], ["C", 0.6667, 0.6667, 0.4865], ["C", 0.8333, 0.0, 0.4865], ["C", 0.6667, 0.1667, 0.4865], ["C", 0.8333, 0.5, 0.4865], ["C", 0.0, 0.8333, 0.4865], ["C", 0.0, 0.3333, 0.4865], ["Si", 0.1667, 0.6667, 0.4443], ["Si", 0.3333, 0.0, 0.4443], ["Si", 0.1667, 0.1667, 0.4443], ["Si", 0.3333, 0.5, 0.4443], ["Si", 0.5, 0.8333, 0.4443], ["Si", 0.5, 0.3333, 0.4443], ["Si", 0.6667, 0.6667, 0.4443], ["Si", 0.8333, 0.0, 0.4443], ["Si", 0.6667, 0.1667, 0.4443], ["Si", 0.8333, 0.5, 0.4443], ["Si", 0.0, 0.8333, 0.4443], ["Si", 0.0, 0.3333, 0.4443], ["C", 1.0, 0.5, 0.4303], ["C", 0.1667, 0.8333, 0.4303], ["C", 0.0, 0.0, 0.4303], ["C", 0.1667, 0.3333, 0.4303], ["C", 0.3333, 0.6667, 0.4303], ["C", 0.3333, 0.1667, 0.4303], ["C", 0.5, 0.5, 0.4303], ["C", 0.6667, 0.8333, 0.4303], ["C", 0.5, 1.0, 0.4303], ["C", 0.6667, 0.3333, 0.4303], ["C", 0.8333, 0.6667, 0.4303], ["C", 0.8333, 0.1667, 0.4303], ["Si", 1.0, 0.5, 0.3879], ["Si", 0.1667, 0.8333, 0.3879], ["Si", 0.0, 0.0, 0.3879], ["Si", 0.1667, 0.3333, 0.3879], ["Si", 0.3333, 0.6667, 0.3879], ["Si", 0.3333, 0.1667, 0.3879], ["Si", 0.5, 0.5, 0.3879], ["Si", 0.6667, 0.8333, 0.3879], ["Si", 0.5, 1.0, 0.3879], ["Si", 0.6667, 0.3333, 0.3879], ["Si", 0.8333, 0.6667, 0.3879], ["Si", 0.8333, 0.1667, 0.3879], ["C", 0.1667, 0.6667, 0.3738], ["C", 0.3333, 0.0, 0.3738], ["C", 0.1667, 0.1667, 0.3738], ["C", 0.3333, 0.5, 0.3738], ["C", 0.5, 0.8333, 0.3738], ["C", 0.5, 0.3333, 0.3738], ["C", 0.6667, 0.6667, 0.3738], ["C", 0.8333, 0.0, 0.3738], ["C", 0.6667, 0.1667, 0.3738], ["C", 0.8333, 0.5, 0.3738], ["C", 0.0, 0.8333, 0.3738], ["C", 0.0, 0.3333, 0.3738], ["H", 0.1667, 0.6667, 0.3499], ["H", 0.3333, 0.0, 0.3499], ["H", 0.1667, 0.1667, 0.3499], ["H", 0.3333, 0.5, 0.3499], ["H", 0.5, 0.8333, 0.3499], ["H", 0.5, 0.3333, 0.3499], ["H", 0.6667, 0.6667, 0.3499], ["H", 0.8333, 0.0, 0.3499], ["H", 0.6667, 0.1667, 0.3499], ["H", 0.8333, 0.5, 0.3499], ["H", 0.0, 0.8333, 0.3499], ["H", 0.0, 0.3333, 0.3499], ["Si", 0.9973, 0.4971, 0.9984], ["Si", 0.1659, 0.8362, 0.9998], ["Si", 0.9969, 0.0027, 0.0002], ["Si", 0.1652, 0.3359, 0.0004], ["Si", 0.3317, 0.6671, 0.9973], ["Si", 0.3304, 0.169, 0.9994], ["Si", 0.5012, 0.5034, 0.9981], ["Si", 0.6656, 0.8407, 0.9992], ["Si", 0.4969, 0.0025, 0.0027], ["Si", 0.6627, 0.3349, 0.9996], ["Si", 0.8359, 0.6699, 0.9999], ["Si", 0.8296, 0.1674, 0.0042], ["C", 0.1639, 0.6657, 0.0124], ["C", 0.3308, 0.0027, 0.0144], ["C", 0.1649, 0.1686, 0.0138], ["C", 0.3344, 0.5021, 0.0128], ["C", 0.4973, 0.8337, 0.0138], ["C", 0.4982, 0.3361, 0.0136], ["C", 0.6676, 0.6718, 0.0123], ["C", 0.8307, 0.0004, 0.0153], ["C", 0.6636, 0.1708, 0.0157], ["C", 0.8319, 0.5004, 0.013], ["C", 0.9989, 0.8357, 0.0141], ["C", 0.9991, 0.3354, 0.0152], ["Si", 0.1662, 0.666, 0.0554], ["Si", 0.3326, 0.0005, 0.0565], ["Si", 0.1665, 0.1671, 0.0562], ["Si", 0.3339, 0.5005, 0.0556], ["Si", 0.4993, 0.8326, 0.0561], ["Si", 0.4996, 0.3339, 0.056], ["Si", 0.6667, 0.6678, 0.0556], ["Si", 0.8327, 0.9993, 0.057], ["Si", 0.6659, 0.168, 0.0572], ["Si", 0.8333, 0.4999, 0.0559], ["Si", 0.9997, 0.8335, 0.0563], ["Si", 0.0005, 0.3345, 0.0568], ["C", 0.1667, 0.5, 0.0703], ["C", 0.3333, 0.8333, 0.0703], ["C", 0.1667, 1.0, 0.0703], ["C", 0.3333, 0.3333, 0.0703], ["C", 0.5, 0.6667, 0.0703], ["C", 0.5, 0.1667, 0.0703], ["C", 0.6667, 0.5, 0.0703], ["C", 0.8333, 0.8333, 0.0703], ["C", 0.6667, 1.0, 0.0703], ["C", 0.8333, 0.3333, 0.0703], ["C", 0.0, 0.6667, 0.0703], ["C", 0.0, 0.1667, 0.0703], ["Si", 0.1667, 0.5, 0.1127], ["Si", 0.3333, 0.8333, 0.1127], ["Si", 0.1667, 1.0, 0.1127], ["Si", 0.3333, 0.3333, 0.1127], ["Si", 0.5, 0.6667, 0.1127], ["Si", 0.5, 0.1667, 0.1127], ["Si", 0.6667, 0.5, 0.1127], ["Si", 0.8333, 0.8333, 0.1127], ["Si", 0.6667, 1.0, 0.1127], ["Si", 0.8333, 0.3333, 0.1127], ["Si", 0.0, 0.6667, 0.1127], ["Si", 0.0, 0.1667, 0.1127], ["C", 0.1667, 0.6667, 0.1268], ["C", 0.3333, 0.0, 0.1268], ["C", 0.1667, 0.1667, 0.1268], ["C", 0.3333, 0.5, 0.1268], ["C", 0.5, 0.8333, 0.1268], ["C", 0.5, 0.3333, 0.1268], ["C", 0.6667, 0.6667, 0.1268], ["C", 0.8333, 0.0, 0.1268], ["C", 0.6667, 0.1667, 0.1268], ["C", 0.8333, 0.5, 0.1268], ["C", 0.0, 0.8333, 0.1268], ["C", 0.0, 0.3333, 0.1268], ["Si", 0.1667, 0.6667, 0.1691], ["Si", 0.3333, 0.0, 0.1691], ["Si", 0.1667, 0.1667, 0.1691], ["Si", 0.3333, 0.5, 0.1691], ["Si", 0.5, 0.8333, 0.1691], ["Si", 0.5, 0.3333, 0.1691], ["Si", 0.6667, 0.6667, 0.1691], ["Si", 0.8333, 0.0, 0.1691], ["Si", 0.6667, 0.1667, 0.1691], ["Si", 0.8333, 0.5, 0.1691], ["Si", 0.0, 0.8333, 0.1691], ["Si", 0.0, 0.3333, 0.1691], ["C", 1.0, 0.5, 0.183], ["C", 0.1667, 0.8333, 0.183], ["C", 0.0, 0.0, 0.183], ["C", 0.1667, 0.3333, 0.183], ["C", 0.3333, 0.6667, 0.183], ["C", 0.3333, 0.1667, 0.183], ["C", 0.5, 0.5, 0.183], ["C", 0.6667, 0.8333, 0.183], ["C", 0.5, 1.0, 0.183], ["C", 0.6667, 0.3333, 0.183], ["C", 0.8333, 0.6667, 0.183], ["C", 0.8333, 0.1667, 0.183], ["Si", 1.0, 0.5, 0.2254], ["Si", 0.1667, 0.8333, 0.2254], ["Si", 0.0, 0.0, 0.2254], ["Si", 0.1667, 0.3333, 0.2254], ["Si", 0.3333, 0.6667, 0.2254], ["Si", 0.3333, 0.1667, 0.2254], ["Si", 0.5, 0.5, 0.2254], ["Si", 0.6667, 0.8333, 0.2254], ["Si", 0.5, 1.0, 0.2254], ["Si", 0.6667, 0.3333, 0.2254], ["Si", 0.8333, 0.6667, 0.2254], ["Si", 0.8333, 0.1667, 0.2254], ["C", 0.1667, 0.6667, 0.2395], ["C", 0.3333, 0.0, 0.2395], ["C", 0.1667, 0.1667, 0.2395], ["C", 0.3333, 0.5, 0.2395], ["C", 0.5, 0.8333, 0.2395], ["C", 0.5, 0.3333, 0.2395], ["C", 0.6667, 0.6667, 0.2395], ["C", 0.8333, 0.0, 0.2395], ["C", 0.6667, 0.1667, 0.2395], ["C", 0.8333, 0.5, 0.2395], ["C", 0.0, 0.8333, 0.2395], ["C", 0.0, 0.3333, 0.2395], ["H", 0.1667, 0.6667, 0.2635], ["H", 0.3333, 0.0, 0.2635], ["H", 0.1667, 0.1667, 0.2635], ["H", 0.3333, 0.5, 0.2635], ["H", 0.5, 0.8333, 0.2635], ["H", 0.5, 0.3333, 0.2635], ["H", 0.6667, 0.6667, 0.2635], ["H", 0.8333, 0.0, 0.2635], ["H", 0.6667, 0.1667, 0.2635], ["H", 0.8333, 0.5, 0.2635], ["H", 0.0, 0.8333, 0.2635], ["H", 0.0, 0.3333, 0.2635], ["O", 0.1666, 0.8451, 0.9639], ["Ga", 0.638, 0.9582, 0.7324], ["Be", 0.557, 0.5096, 0.6802], ["Be", 0.8864, 0.1168, 0.7758], ["O", 0.6357, 0.594, 0.8522], ["Be", 0.5126, 0.0069, 0.6839], ["Ga", 0.5794, 0.0978, 0.8461], ["O", 0.2523, 0.7882, 0.7619], ["O", 0.3562, 0.6053, 0.8538], ["Ga", 0.3195, 0.7492, 0.7273], ["Ga", 0.1736, 0.1404, 0.6763], ["Ga", 0.3508, 0.5613, 0.7852], ["O", 0.85, 0.566, 0.8658], ["Be", 0.4987, 0.1877, 0.6602], ["O", 0.7978, 0.7992, 0.8104], ["Ga", 0.2744, 0.4819, 0.6804], ["Be", 0.1963, 0.5063, 0.8751], ["O", 0.6799, 0.4108, 0.799], ["O", 0.6536, 0.3377, 0.9616], ["O", 0.9631, 0.9775, 0.8592], ["O", 0.6354, 0.4299, 0.9017], ["O", 0.3393, 0.1736, 0.6498], ["O", 0.6523, 0.0967, 0.9218], ["O", 0.0056, 0.6462, 0.8074], ["O", 0.7755, 0.9711, 0.76], ["O", 0.5176, 0.5124, 0.9613], ["Ga", 0.6713, 0.8053, 0.9235], ["Ga", 0.5808, 0.3063, 0.7203], ["O", 0.451, 0.5237, 0.7012], ["O", 0.1638, 0.4989, 0.7977], ["Be", 0.1641, 0.3524, 0.9279], ["Ga", 0.4857, 0.7867, 0.8707], ["O", 0.1394, 0.3327, 0.9642], ["O", 0.405, 0.1243, 0.843], ["O", 0.9887, 0.6619, 0.7017], ["O", 0.7141, 0.8714, 0.6502], ["O", 0.8438, 0.6623, 0.9625], ["Be", 0.0344, 0.9099, 0.8788], ["Be", 0.4907, 0.613, 0.7319], ["O", 0.2288, 0.4993, 0.9106], ["O", 0.6193, 0.6225, 0.7556], ["O", 0.1738, 0.9993, 0.7021], ["O", 0.4993, 0.7628, 0.7286], ["O", 0.5178, 0.0174, 0.9663], ["O", 0.7136, 0.3083, 0.7457], ["O", 0.735, 0.6829, 0.9122], ["Be", 0.2158, 0.2873, 0.8804], ["O", 0.8135, 0.979, 0.907], ["O", 0.5179, 0.0079, 0.7511], ["O", 0.815, 0.1326, 0.8621], ["O", 0.9782, 0.8305, 0.7552], ["O", 0.4073, 0.1541, 0.9118], ["Be", 0.0339, 0.5444, 0.713], ["O", 0.3515, 0.8779, 0.6951], ["O", 0.6083, 0.0823, 0.8059], ["O", 0.9031, 0.2609, 0.7651], ["O", 0.5091, 0.505, 0.6486], ["Be", 0.7444, 0.0169, 0.667], ["Ga", 0.1623, 0.6342, 0.8242], ["O", 0.1095, 0.5819, 0.8629], ["O", 0.8493, 0.8509, 0.6979], ["O", 0.047, 0.9344, 0.9124], ["O", 0.8366, 0.1722, 0.6506], ["Ga", 0.4782, 0.2533, 0.8762], ["O", 0.8637, 0.3864, 0.906], ["O", 0.823, 0.1656, 0.9677], ["Ga", 0.0908, 0.7953, 0.7787], ["O", 0.5048, 0.0351, 0.6492], ["O", 0.9542, 0.4744, 0.6494], ["O", 0.6591, 0.2788, 0.8637], ["O", 0.67, 0.876, 0.9621], ["Ga", 0.9906, 0.8323, 0.7151], ["Ga", 0.9959, 0.0676, 0.9267], ["Ga", 0.5554, 0.4476, 0.7764], ["Ga", 0.4452, 0.9041, 0.7858], ["O", 0.8345, 0.685, 0.6497], ["O", 0.3313, 0.4972, 0.7474], ["Be", 0.3454, 0.6326, 0.9291], ["Ga", 0.9643, 0.2562, 0.8362], ["Ga", 0.0179, 0.7894, 0.9384], ["O", 0.4992, 0.7564, 0.791], ["O", 0.3672, 0.3374, 0.8682], ["O", 0.171, 0.3425, 0.6501], ["O", 0.4771, 0.1449, 0.6954], ["Be", 0.3171, 0.0043, 0.7005], ["O", 0.3339, 0.6629, 0.9617], ["O", 0.0115, 0.0095, 0.6508], ["O", 0.8772, 0.3527, 0.8177], ["O", 0.6655, 0.4697, 0.6953], ["O", 0.1067, 0.8302, 0.8657], ["O", 0.6728, 0.8496, 0.8572], ["O", 0.1369, 0.9514, 0.8074], ["Be", 0.3009, 0.1803, 0.9305], ["O", 0.2173, 0.2919, 0.7024], ["O", 0.1995, 0.2271, 0.9141], ["Be", 0.6708, 0.0335, 0.9529], ["Ga", 0.8361, 0.5055, 0.826], ["O", 0.3351, 0.1726, 0.9632], ["Be", 0.8442, 0.8414, 0.6649], ["O", 0.9827, 0.4604, 0.9614], ["Be", 0.3412, 0.3766, 0.7271], ["O", 0.1228, 0.3353, 0.8616], ["O", 0.9623, 0.1255, 0.8063], ["Be", 0.0344, 0.4295, 0.7729], ["O", 0.0114, 0.5052, 0.747], ["Be", 0.8943, 0.3254, 0.668], ["Be", 0.2515, 0.7421, 0.6701], ["O", 0.9852, 0.2432, 0.9231], ["Be", 0.8161, 0.9813, 0.8704], ["O", 0.3231, 0.6573, 0.6514], ["Be", 0.7072, 0.7495, 0.8399], ["O", 0.4863, 0.7371, 0.9106], ["Ga", 0.8441, 0.5449, 0.6756], ["O", 0.4631, 0.94, 0.868], ["O", 0.0211, 0.6533, 0.9142], ["O", 0.307, 0.827, 0.8178], ["Be", 0.8748, 0.3527, 0.7357], ["O", 0.4282, 0.4594, 0.8042], ["Ga", 0.7236, 0.2582, 0.7858], ["Ga", 0.4412, 0.4959, 0.8447], ["O", 0.6487, 0.3199, 0.6485], ["Ga", 0.9796, 0.9665, 0.8179], ["Ga", 0.5361, 0.1614, 0.9396], ["Ga", 0.2538, 0.9424, 0.8398], ["Be", 0.7643, 0.4112, 0.885], ["Be", 0.969, 0.5042, 0.9277], ["O", 0.6613, 0.0229, 0.6941], ["O", 0.1798, 0.81, 0.65], ["Ga", 0.668, 0.5188, 0.9399], ["Be", 0.9715, 0.2993, 0.9555], ["O", 0.987, 0.9956, 0.9642], ["O", 0.1997, 0.5994, 0.6996], ["Ga", 0.8194, 0.1985, 0.9009], ["Ga", 0.6885, 0.789, 0.7774], ["Be", 0.0326, 0.6626, 0.8781], ["O", 0.4499, 0.3276, 0.7441], ["O", 0.9003, 0.375, 0.7001], ["Be", 0.7091, 0.584, 0.8825]]}, "structure_after_r2scan": {"lattice_angstrom": [[9.228, 5.328, 0.0], [-9.228, 5.328, 0.0], [0.0, 0.0, 44.68]], "sites_fractional": [["Si", 0.9933, 0.4967, 0.6129], ["Si", 0.1696, 0.8282, 0.6147], ["Si", 0.0061, 0.0035, 0.6136], ["Si", 0.1695, 0.3388, 0.6135], ["Si", 0.3335, 0.6643, 0.6142], ["Si", 0.3333, 0.1674, 0.6126], ["Si", 0.5025, 0.5005, 0.6132], ["Si", 0.6747, 0.8384, 0.6138], ["Si", 0.5012, 0.0034, 0.613], ["Si", 0.6631, 0.3307, 0.6125], ["Si", 0.8345, 0.6698, 0.6127], ["Si", 0.8359, 0.1679, 0.6125], ["C", 0.1651, 0.6616, 0.5995], ["C", 0.3328, 0.9993, 0.5994], ["C", 0.1684, 0.1703, 0.5998], ["C", 0.3363, 0.5018, 0.5993], ["C", 0.5026, 0.8348, 0.6013], ["C", 0.499, 0.3329, 0.5985], ["C", 0.6686, 0.6699, 0.5994], ["C", 0.8387, 0.0032, 0.5991], ["C", 0.6692, 0.1668, 0.5986], ["C", 0.8302, 0.5009, 0.5993], ["C", 0.0041, 0.8351, 0.6001], ["C", 0.0007, 0.3344, 0.5993], ["Si", 0.1661, 0.6653, 0.5573], ["Si", 0.3329, 0.9996, 0.5572], ["Si", 0.1669, 0.1672, 0.5572], ["Si", 0.3336, 0.5003, 0.5572], ["Si", 0.5005, 0.8334, 0.5577], ["Si", 0.4996, 0.333, 0.5568], ["Si", 0.6668, 0.6674, 0.5571], ["Si", 0.8344, 0.0005, 0.5569], ["Si", 0.667, 0.1665, 0.5568], ["Si", 0.8325, 0.5003, 0.5569], ["Si", 0.0011, 0.8338, 0.5574], ["Si", 0.0002, 0.3337, 0.557], ["C", 0.1667, 0.5, 0.543], ["C", 0.3333, 0.8333, 0.543], ["C", 0.1667, 1.0, 0.543], ["C", 0.3333, 0.3333, 0.543], ["C", 0.5, 0.6667, 0.543], ["C", 0.5, 0.1667, 0.543], ["C", 0.6667, 0.5, 0.543], ["C", 0.8333, 0.8333, 0.543], ["C", 0.6667, 1.0, 0.543], ["C", 0.8333, 0.3333, 0.543], ["C", 0.0, 0.6667, 0.543], ["C", 0.0, 0.1667, 0.543], ["Si", 0.1667, 0.5, 0.5006], ["Si", 0.3333, 0.8333, 0.5006], ["Si", 0.1667, 1.0, 0.5006], ["Si", 0.3333, 0.3333, 0.5006], ["Si", 0.5, 0.6667, 0.5006], ["Si", 0.5, 0.1667, 0.5006], ["Si", 0.6667, 0.5, 0.5006], ["Si", 0.8333, 0.8333, 0.5006], ["Si", 0.6667, 1.0, 0.5006], ["Si", 0.8333, 0.3333, 0.5006], ["Si", 0.0, 0.6667, 0.5006], ["Si", 0.0, 0.1667, 0.5006], ["C", 0.1667, 0.6667, 0.4865], ["C", 0.3333, 0.0, 0.4865], ["C", 0.1667, 0.1667, 0.4865], ["C", 0.3333, 0.5, 0.4865], ["C", 0.5, 0.8333, 0.4865], ["C", 0.5, 0.3333, 0.4865], ["C", 0.6667, 0.6667, 0.4865], ["C", 0.8333, 0.0, 0.4865], ["C", 0.6667, 0.1667, 0.4865], ["C", 0.8333, 0.5, 0.4865], ["C", 0.0, 0.8333, 0.4865], ["C", 0.0, 0.3333, 0.4865], ["Si", 0.1667, 0.6667, 0.4443], ["Si", 0.3333, 0.0, 0.4443], ["Si", 0.1667, 0.1667, 0.4443], ["Si", 0.3333, 0.5, 0.4443], ["Si", 0.5, 0.8333, 0.4443], ["Si", 0.5, 0.3333, 0.4443], ["Si", 0.6667, 0.6667, 0.4443], ["Si", 0.8333, 0.0, 0.4443], ["Si", 0.6667, 0.1667, 0.4443], ["Si", 0.8333, 0.5, 0.4443], ["Si", 0.0, 0.8333, 0.4443], ["Si", 0.0, 0.3333, 0.4443], ["C", 1.0, 0.5, 0.4303], ["C", 0.1667, 0.8333, 0.4303], ["C", 0.0, 0.0, 0.4303], ["C", 0.1667, 0.3333, 0.4303], ["C", 0.3333, 0.6667, 0.4303], ["C", 0.3333, 0.1667, 0.4303], ["C", 0.5, 0.5, 0.4303], ["C", 0.6667, 0.8333, 0.4303], ["C", 0.5, 1.0, 0.4303], ["C", 0.6667, 0.3333, 0.4303], ["C", 0.8333, 0.6667, 0.4303], ["C", 0.8333, 0.1667, 0.4303], ["Si", 1.0, 0.5, 0.3879], ["Si", 0.1667, 0.8333, 0.3879], ["Si", 0.0, 0.0, 0.3879], ["Si", 0.1667, 0.3333, 0.3879], ["Si", 0.3333, 0.6667, 0.3879], ["Si", 0.3333, 0.1667, 0.3879], ["Si", 0.5, 0.5, 0.3879], ["Si", 0.6667, 0.8333, 0.3879], ["Si", 0.5, 1.0, 0.3879], ["Si", 0.6667, 0.3333, 0.3879], ["Si", 0.8333, 0.6667, 0.3879], ["Si", 0.8333, 0.1667, 0.3879], ["C", 0.1667, 0.6667, 0.3738], ["C", 0.3333, 0.0, 0.3738], ["C", 0.1667, 0.1667, 0.3738], ["C", 0.3333, 0.5, 0.3738], ["C", 0.5, 0.8333, 0.3738], ["C", 0.5, 0.3333, 0.3738], ["C", 0.6667, 0.6667, 0.3738], ["C", 0.8333, 0.0, 0.3738], ["C", 0.6667, 0.1667, 0.3738], ["C", 0.8333, 0.5, 0.3738], ["C", 0.0, 0.8333, 0.3738], ["C", 0.0, 0.3333, 0.3738], ["H", 0.1667, 0.6667, 0.3499], ["H", 0.3333, 0.0, 0.3499], ["H", 0.1667, 0.1667, 0.3499], ["H", 0.3333, 0.5, 0.3499], ["H", 0.5, 0.8333, 0.3499], ["H", 0.5, 0.3333, 0.3499], ["H", 0.6667, 0.6667, 0.3499], ["H", 0.8333, 0.0, 0.3499], ["H", 0.6667, 0.1667, 0.3499], ["H", 0.8333, 0.5, 0.3499], ["H", 0.0, 0.8333, 0.3499], ["H", 0.0, 0.3333, 0.3499], ["Si", 0.997, 0.4932, 0.9985], ["Si", 0.1658, 0.8326, 0.9997], ["Si", 0.997, 0.9988, 0.0004], ["Si", 0.1652, 0.3319, 0.0005], ["Si", 0.3314, 0.6633, 0.9974], ["Si", 0.331, 0.1654, 0.9996], ["Si", 0.501, 0.5, 0.9981], ["Si", 0.6655, 0.8366, 0.9994], ["Si", 0.497, 0.9984, 0.0028], ["Si", 0.6626, 0.3313, 0.9999], ["Si", 0.8355, 0.6663, 0.0], ["Si", 0.8289, 0.1633, 0.0041], ["C", 0.1639, 0.6626, 0.0124], ["C", 0.3309, 0.9992, 0.0144], ["C", 0.1651, 0.1654, 0.0138], ["C", 0.3341, 0.4987, 0.0128], ["C", 0.4971, 0.8301, 0.0139], ["C", 0.4983, 0.3331, 0.0136], ["C", 0.6675, 0.6685, 0.0123], ["C", 0.8309, 0.9973, 0.0153], ["C", 0.6636, 0.1675, 0.0156], ["C", 0.8319, 0.4972, 0.013], ["C", 0.9989, 0.8324, 0.0141], ["C", 0.9987, 0.3319, 0.015], ["Si", 0.166, 0.6654, 0.0554], ["Si", 0.3326, 0.9998, 0.0564], ["Si", 0.1666, 0.1665, 0.0562], ["Si", 0.3338, 0.4997, 0.0556], ["Si", 0.4991, 0.8319, 0.0562], ["Si", 0.4995, 0.3333, 0.056], ["Si", 0.6668, 0.6674, 0.0556], ["Si", 0.8328, 0.9988, 0.0569], ["Si", 0.6659, 0.1675, 0.0572], ["Si", 0.8333, 0.4993, 0.0559], ["Si", 0.9996, 0.8329, 0.0562], ["Si", 0.0003, 0.3338, 0.0568], ["C", 0.1667, 0.5, 0.0703], ["C", 0.3333, 0.8333, 0.0703], ["C", 0.1667, 1.0, 0.0703], ["C", 0.3333, 0.3333, 0.0703], ["C", 0.5, 0.6667, 0.0703], ["C", 0.5, 0.1667, 0.0703], ["C", 0.6667, 0.5, 0.0703], ["C", 0.8333, 0.8333, 0.0703], ["C", 0.6667, 1.0, 0.0703], ["C", 0.8333, 0.3333, 0.0703], ["C", 0.0, 0.6667, 0.0703], ["C", 0.0, 0.1667, 0.0703], ["Si", 0.1667, 0.5, 0.1127], ["Si", 0.3333, 0.8333, 0.1127], ["Si", 0.1667, 1.0, 0.1127], ["Si", 0.3333, 0.3333, 0.1127], ["Si", 0.5, 0.6667, 0.1127], ["Si", 0.5, 0.1667, 0.1127], ["Si", 0.6667, 0.5, 0.1127], ["Si", 0.8333, 0.8333, 0.1127], ["Si", 0.6667, 1.0, 0.1127], ["Si", 0.8333, 0.3333, 0.1127], ["Si", 0.0, 0.6667, 0.1127], ["Si", 0.0, 0.1667, 0.1127], ["C", 0.1667, 0.6667, 0.1268], ["C", 0.3333, 0.0, 0.1268], ["C", 0.1667, 0.1667, 0.1268], ["C", 0.3333, 0.5, 0.1268], ["C", 0.5, 0.8333, 0.1268], ["C", 0.5, 0.3333, 0.1268], ["C", 0.6667, 0.6667, 0.1268], ["C", 0.8333, 0.0, 0.1268], ["C", 0.6667, 0.1667, 0.1268], ["C", 0.8333, 0.5, 0.1268], ["C", 0.0, 0.8333, 0.1268], ["C", 0.0, 0.3333, 0.1268], ["Si", 0.1667, 0.6667, 0.1691], ["Si", 0.3333, 0.0, 0.1691], ["Si", 0.1667, 0.1667, 0.1691], ["Si", 0.3333, 0.5, 0.1691], ["Si", 0.5, 0.8333, 0.1691], ["Si", 0.5, 0.3333, 0.1691], ["Si", 0.6667, 0.6667, 0.1691], ["Si", 0.8333, 0.0, 0.1691], ["Si", 0.6667, 0.1667, 0.1691], ["Si", 0.8333, 0.5, 0.1691], ["Si", 0.0, 0.8333, 0.1691], ["Si", 0.0, 0.3333, 0.1691], ["C", 1.0, 0.5, 0.183], ["C", 0.1667, 0.8333, 0.183], ["C", 0.0, 0.0, 0.183], ["C", 0.1667, 0.3333, 0.183], ["C", 0.3333, 0.6667, 0.183], ["C", 0.3333, 0.1667, 0.183], ["C", 0.5, 0.5, 0.183], ["C", 0.6667, 0.8333, 0.183], ["C", 0.5, 1.0, 0.183], ["C", 0.6667, 0.3333, 0.183], ["C", 0.8333, 0.6667, 0.183], ["C", 0.8333, 0.1667, 0.183], ["Si", 1.0, 0.5, 0.2254], ["Si", 0.1667, 0.8333, 0.2254], ["Si", 0.0, 0.0, 0.2254], ["Si", 0.1667, 0.3333, 0.2254], ["Si", 0.3333, 0.6667, 0.2254], ["Si", 0.3333, 0.1667, 0.2254], ["Si", 0.5, 0.5, 0.2254], ["Si", 0.6667, 0.8333, 0.2254], ["Si", 0.5, 1.0, 0.2254], ["Si", 0.6667, 0.3333, 0.2254], ["Si", 0.8333, 0.6667, 0.2254], ["Si", 0.8333, 0.1667, 0.2254], ["C", 0.1667, 0.6667, 0.2395], ["C", 0.3333, 0.0, 0.2395], ["C", 0.1667, 0.1667, 0.2395], ["C", 0.3333, 0.5, 0.2395], ["C", 0.5, 0.8333, 0.2395], ["C", 0.5, 0.3333, 0.2395], ["C", 0.6667, 0.6667, 0.2395], ["C", 0.8333, 0.0, 0.2395], ["C", 0.6667, 0.1667, 0.2395], ["C", 0.8333, 0.5, 0.2395], ["C", 0.0, 0.8333, 0.2395], ["C", 0.0, 0.3333, 0.2395], ["H", 0.1667, 0.6667, 0.2635], ["H", 0.3333, 0.0, 0.2635], ["H", 0.1667, 0.1667, 0.2635], ["H", 0.3333, 0.5, 0.2635], ["H", 0.5, 0.8333, 0.2635], ["H", 0.5, 0.3333, 0.2635], ["H", 0.6667, 0.6667, 0.2635], ["H", 0.8333, 0.0, 0.2635], ["H", 0.6667, 0.1667, 0.2635], ["H", 0.8333, 0.5, 0.2635], ["H", 0.0, 0.8333, 0.2635], ["H", 0.0, 0.3333, 0.2635], ["O", 0.1663, 0.8391, 0.9638], ["Ga", 0.6416, 0.9473, 0.7323], ["Be", 0.5597, 0.5038, 0.68], ["Be", 0.8877, 0.102, 0.7758], ["O", 0.6321, 0.58, 0.8525], ["Be", 0.5146, 0.9988, 0.6839], ["Ga", 0.5774, 0.082, 0.847], ["O", 0.259, 0.7815, 0.761], ["O", 0.3525, 0.5885, 0.854], ["Ga", 0.3182, 0.7309, 0.7267], ["Ga", 0.174, 0.1248, 0.677], ["Ga", 0.3503, 0.5464, 0.7853], ["O", 0.8469, 0.5503, 0.8655], ["Be", 0.4972, 0.1786, 0.6603], ["O", 0.796, 0.7845, 0.811], ["Ga", 0.28, 0.475, 0.6797], ["Be", 0.1928, 0.4909, 0.8756], ["O", 0.6768, 0.3931, 0.7992], ["O", 0.6536, 0.332, 0.9617], ["O", 0.959, 0.9621, 0.8594], ["O", 0.6338, 0.4175, 0.9018], ["O", 0.3387, 0.1663, 0.6501], ["O", 0.6496, 0.0868, 0.9217], ["O", 0.0054, 0.6282, 0.8074], ["O", 0.7781, 0.9565, 0.76], ["O", 0.5181, 0.5077, 0.9614], ["Ga", 0.6697, 0.794, 0.9241], ["Ga", 0.5854, 0.2998, 0.72], ["O", 0.4544, 0.5158, 0.7016], ["O", 0.1628, 0.482, 0.798], ["Be", 0.1624, 0.3404, 0.9284], ["Ga", 0.4823, 0.7697, 0.871], ["O", 0.1382, 0.3253, 0.9644], ["O", 0.4027, 0.1087, 0.8438], ["O", 0.9898, 0.6483, 0.7021], ["O", 0.7159, 0.8667, 0.6504], ["O", 0.8425, 0.6564, 0.9625], ["Be", 0.0318, 0.8961, 0.8789], ["Be", 0.4923, 0.6022, 0.7326], ["O", 0.2289, 0.4872, 0.9109], ["O", 0.6192, 0.6094, 0.756], ["O", 0.1752, 0.9863, 0.7031], ["O", 0.5011, 0.7526, 0.7291], ["O", 0.5175, 0.0105, 0.9665], ["O", 0.7172, 0.301, 0.7456], ["O", 0.7313, 0.6706, 0.9119], ["Be", 0.2128, 0.2722, 0.8807], ["O", 0.8109, 0.9675, 0.9072], ["O", 0.5321, 0.0054, 0.7528], ["O", 0.8114, 0.1178, 0.8624], ["O", 0.9801, 0.8127, 0.7559], ["O", 0.4048, 0.1413, 0.912], ["Be", 0.0353, 0.5291, 0.7129], ["O", 0.3537, 0.8676, 0.6954], ["O", 0.6057, 0.0663, 0.807], ["O", 0.902, 0.2451, 0.765], ["O", 0.5041, 0.5006, 0.6489], ["Be", 0.7466, 0.0126, 0.6667], ["Ga", 0.1615, 0.6166, 0.8247], ["O", 0.1076, 0.5677, 0.8634], ["O", 0.8542, 0.844, 0.6985], ["O", 0.0431, 0.9221, 0.9124], ["O", 0.8377, 0.1672, 0.6505], ["Ga", 0.476, 0.2391, 0.8765], ["O", 0.8625, 0.3748, 0.9061], ["O", 0.8213, 0.159, 0.9675], ["Ga", 0.0955, 0.781, 0.7794], ["O", 0.5043, 0.0275, 0.6494], ["O", 0.9521, 0.4676, 0.6496], ["O", 0.6572, 0.2634, 0.8644], ["O", 0.6695, 0.8692, 0.9622], ["Ga", 0.9917, 0.8187, 0.7158], ["Ga", 0.9933, 0.0563, 0.9269], ["Ga", 0.5554, 0.4336, 0.7765], ["Ga", 0.4476, 0.8901, 0.7859], ["O", 0.8355, 0.6809, 0.65], ["O", 0.3326, 0.4858, 0.7474], ["Be", 0.3445, 0.6212, 0.9296], ["Ga", 0.9611, 0.2391, 0.8362], ["Ga", 0.0166, 0.7789, 0.9386], ["O", 0.4995, 0.7414, 0.7916], ["O", 0.3633, 0.3215, 0.8682], ["O", 0.1669, 0.3438, 0.6501], ["O", 0.4778, 0.1353, 0.6958], ["Be", 0.3195, 0.9936, 0.7017], ["O", 0.3327, 0.6557, 0.9619], ["O", 0.0112, 0.0025, 0.6512], ["O", 0.8735, 0.3343, 0.8176], ["O", 0.6685, 0.4637, 0.6951], ["O", 0.1035, 0.8151, 0.866], ["O", 0.6697, 0.8354, 0.8575], ["O", 0.1368, 0.9347, 0.8082], ["Be", 0.2989, 0.1678, 0.9307], ["O", 0.2229, 0.2807, 0.7018], ["O", 0.1979, 0.215, 0.9145], ["Be", 0.6691, 0.0254, 0.9529], ["Ga", 0.8349, 0.4878, 0.8258], ["O", 0.3382, 0.1668, 0.9633], ["Be", 0.8487, 0.8377, 0.6653], ["O", 0.981, 0.4524, 0.9614], ["Be", 0.3437, 0.3661, 0.7267], ["O", 0.1184, 0.3196, 0.8623], ["O", 0.9619, 0.1101, 0.8065], ["Be", 0.0341, 0.414, 0.7732], ["O", 0.0151, 0.4916, 0.7472], ["Be", 0.9021, 0.3197, 0.668], ["Be", 0.2567, 0.7427, 0.6688], ["O", 0.9841, 0.2326, 0.9233], ["Be", 0.8129, 0.9668, 0.8707], ["O", 0.3267, 0.6587, 0.6512], ["Be", 0.7041, 0.7353, 0.8402], ["O", 0.4846, 0.7243, 0.911], ["Ga", 0.8466, 0.54, 0.675], ["O", 0.454, 0.9196, 0.8674], ["O", 0.016, 0.6413, 0.9143], ["O", 0.3022, 0.8095, 0.817], ["Be", 0.8768, 0.34, 0.7358], ["O", 0.427, 0.4438, 0.8042], ["Ga", 0.7177, 0.2378, 0.7851], ["Ga", 0.4381, 0.4797, 0.8446], ["O", 0.6444, 0.3124, 0.6486], ["Ga", 0.9796, 0.9507, 0.8182], ["Ga", 0.5352, 0.1541, 0.9401], ["Ga", 0.2554, 0.9247, 0.8408], ["Be", 0.7616, 0.3975, 0.8852], ["Be", 0.9651, 0.4932, 0.9279], ["O", 0.6621, 0.0136, 0.6942], ["O", 0.1795, 0.8074, 0.6501], ["Ga", 0.6668, 0.5094, 0.9401], ["Be", 0.9708, 0.291, 0.9557], ["O", 0.9871, 0.9881, 0.9643], ["O", 0.2001, 0.5835, 0.6999], ["Ga", 0.8179, 0.1864, 0.9011], ["Ga", 0.6892, 0.7756, 0.7778], ["Be", 0.0289, 0.6479, 0.8782], ["O", 0.452, 0.3173, 0.7438], ["O", 0.9049, 0.3615, 0.7004], ["Be", 0.7057, 0.5702, 0.8827]]}, "definitions": "The barrier for holes is the channel's valence edge less the insulator's, and that for electrons is the insulator's conduction edge less the channel's. By our own rule, the glass's valence edge passes over one filled level for every 20 anions, which in oxides usually puts it 0.2 to 0.7 eV under the highest, and with nitrogen can put it further. Its conduction edge passes over up to as many empty levels that are spread over fewer than ten atoms.", "run_times": ["r²SCAN and HSE06 on the channel's crystal (8 atoms): 8 s on 16 vCPUs (Intel Xeon).", "melt, quench and vibrations of the glass with PET-MAD, 6 runs (135 atoms): 3,420 to 3,479 s each on 4 vCPUs (AMD EPYC).", "r²SCAN relaxation of the glass in the DFT code, 6 runs (135 atoms): 154 to 451 s each on 16 vCPUs (AMD EPYC).", "levels of the glass in the DFT code, once with HSE06 and twice with dielectric-dependent PBE0, 6 runs (135 atoms): 289 to 646 s each on 16 vCPUs (AMD EPYC, Intel Xeon).", "melt and quench of the insulator on the channel with PET-MAD, 10 runs (306 atoms): 882 to 3,652 s each on 16 vCPUs (AMD EPYC, Intel Xeon).", "r²SCAN relaxation of the stack in the DFT code, 10 runs (402 atoms): 173 to 358 s each on 16 vCPUs (AMD EPYC, Intel Xeon)."]}